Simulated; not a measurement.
{"material": "amorphous ZnSnO₃", "defect": "Cl in place of O", "method": "These results are calculated by density functional theory, in the hybrid HSE06 unless a key names another functional. The film is modelled by 6 periodic cells, with no surface, which were chosen from 8 for a low energy and a wide gap. First the learned potential PET-MAD-S 1.6 quenched them from the melt at about 60 K/ps, with springs to keep hot anions from pairing. r²SCAN then aged each by keeping whichever of over 100 local disturbances lowered it, and r²SCAN+rVV10 relaxed it to zero stress. Plain r²SCAN then relaxed its atoms once more. Each site is a random O atom of a cell. The film only relaxes about the defect, and isn't melted or annealed with it, so an impurity that was there during growth may be bonded otherwise. Our plane-wave PAW DFT code relaxed each charge at fixed volume and spin, first in r²SCAN (500 eV) from distorted starts and from the neighbouring charges' structures, and then in HSE06 (450 eV) from the best of those, at the k-point (¼, ¼, ¼), with Γ too for the band edges. Spin–orbit coupling and zero-point motion are left out. Charged cells have Kumagai and Oba's correction, and vertical levels that of Gake et al., both in our own code, with the film's dielectric constants from perturbation theory in r²SCAN, at Γ in one to three of its cells.", "known_error": "In our tests, mostly on vacancies, H and main-group guests in oxides and nitrides, a site's thermodynamic level in HSE06 moved by 0.05 eV in VASP at the same structures (root mean square), by 0.2 in a cell four times as large, and by 0.2 with 60% more starts, which moved a mean of six sites by 0.1. Most hardly moved, and a few by 1 eV or more. Those starts moved HSE06's vertical levels by 0.4 eV, and formation energies in both HSE06 and r²SCAN by 0.2, apart from two sites in Si₃N₄. Where we compared them, HSE06's gaps of such cells lay from about 1.5 eV under measured ones (SiO₂ and AlN) to about 1 over (Nb₂O₅), so whether a level near an edge is in a real film's gap isn't settled.", "check_against_measurements": "In HSE06, eleven vertical levels in amorphous oxides were 0.9 eV from measured absorption, photoemission and detrapping energies (root mean square), which misses our bar of 0.6, though an absorption also has the attraction that these leave out. The error in a change was 1.2 eV, against 2.1 for predicting none. HSE06's thermodynamic levels in two silicate glasses failed against redox potentials in melts: under 80% of pairs were in order, and changes were worse than predicting none. A melt compensates each charge and these cells don't, and the errors follow the defect's charge, by about 1 eV for each unit.", "definitions": "A level is the Fermi level at which two relaxed charges are equal in energy, whatever barrier lies between them. A vertical level keeps the atoms of its first charge, and has no attraction between electron and hole. Each method's edges are its own highest filled and lowest empty levels of the same cell with nothing added. They can be tail states, and they and the film's own traps can lie on the miscoordinated atoms that a fast quench leaves. U is the level at which a charge gains an electron less that at which it loses one. It is given only at sites where every carrier is on or beside the defect, so its mean needn't be the difference of the mean levels. A carrier counts as spread if under about half of it lies in a sphere of 15 atoms' volume. So small a cell can't hold a shallow, hydrogen-like state. A state with no unpaired electron is spin-restricted. Each method has its own state of each charge, which is the lowest that it found, except that one with a spread carrier has to be 0.7 eV lower to count, and one with a carrier trapped elsewhere 0.5 eV. Charges that weren't tried can be lower, as the film itself can trap further carriers. A bond is any contact within 0.45 Å of the covalent radii's sum that no third atom bridges at over 80°. Formation energies have the Fermi level at the method's own valence edge, and exchange atoms with Cl₂ molecules and O₂ molecules. They leave out what the glass itself gained, where undoing the defect shows a gain. An atom's spin or share is that in its Voronoi cell.", "charges_tried": ["+1", "0", "−1"], "site": "1 of 6", "place_angstrom": [1.4, 10.39, 7.95], "bonds_of_the_O_that_was_there_in_r2scan": "Sn at 1.98, Zn at 1.99, Sn at 2.21 Å", "the_host_cells_atoms_by_number_of_bonds_in_r2scan": {"O": {"2": 1, "3": 37, "4": 25}, "Sn": {"4": 1, "5": 3, "6": 17}, "Zn": {"4": 13, "5": 8}}, "structure_before_relaxing_made_from_the_r2scan_host": {"lattice_angstrom": [[10.799, 0.252, 0.291], [0.252, 10.941, -0.074], [0.291, -0.074, 10.643]], "positions_angstrom": {"O1": [6.51, 0.92, 1.59], "O2": [8.51, 8.46, 8.79], "O3": [3.35, 7.03, 10.05], "O4": [1.83, 7.25, 5.17], "O5": [8.7, 5.5, 8.69], "O6": [9.95, 6.02, 1.6], "O7": [6.91, 10.3, 9.82], "O8": [4.83, 1.74, 10.33], "O9": [7.88, 2.51, 9.58], "O10": [3.38, 1.54, 7.78], "O11": [5.25, 3.6, 7.55], "O12": [9.6, 1.03, 5.96], "O13": [0.93, 9.76, 4.57], "O14": [3.6, 4.59, 0.73], "O15": [1.62, 7.01, 1.68], "O16": [9.94, 3.93, 10.55], "O17": [7.92, 3.6, 6.75], "O18": [5.85, 6.64, 6.92], "O19": [7.98, 9.49, 5.99], "O20": [0.37, 5.46, 3.86], "O21": [3.72, 10.07, 10.21], "O22": [7.04, 3.66, 1.33], "O23": [10.04, 3.41, 4.67], "O24": [1.67, 1.72, 10.28], "O25": [6.2, 4.75, 9.78], "O26": [8.6, 6.66, 6.14], "O27": [9.25, 11.02, 8.39], "O28": [8.6, 8.75, 1.28], "O29": [1.96, 3.29, 6.01], "O30": [10.8, 5.48, 7.01], "O31": [9.49, 2.58, 2.19], "O32": [4.8, 1.53, 5.27], "O33": [3.15, 5.47, 6.84], "O34": [3.21, 10.28, 5.42], "O35": [1.3, 3.38, 1.96], "O36": [5.71, 9.14, 1.21], "O37": [10.59, 8.8, 6.87], "O38": [5.91, 4.59, 4.98], "O39": [3.18, 5.03, 4.1], "O40": [9.2, 10.91, 3.46], "O41": [5.79, 10.15, 3.89], "O42": [6.98, 7.64, 3.64], "O43": [5.98, 7.48, 9.57], "O44": [0.38, 8.91, 0.02], "O45": [1.98, 4.32, 9.0], "O46": [11.11, 6.68, 9.24], "O47": [5.64, 9.64, 7.41], "O48": [2.97, 8.11, 7.64], "O49": [1.06, 10.74, 1.96], "O50": [4.67, 7.82, 4.86], "O51": [1.94, 1.51, 4.16], "O52": [9.42, 0.45, 0.53], "O53": [4.78, 3.0, 2.86], "O54": [8.41, 5.19, 3.49], "O55": [4.76, 6.61, 2.02], "O56": [3.22, 8.94, 2.57], "O57": [7.09, 2.25, 4.18], "O58": [9.94, 8.42, 3.5], "O59": [6.85, 1.24, 7.35], "O60": [3.83, 0.55, 2.27], "O61": [10.58, 2.77, 7.88], "O62": [7.37, 6.58, 0.84], "Sn63": [2.48, 10.59, 3.38], "Sn64": [10.82, 4.52, 8.84], "Sn65": [9.68, 7.17, 7.73], "Sn66": [8.8, 1.93, 7.72], "Sn67": [8.12, 4.8, 10.51], "Sn68": [9.74, 9.96, 5.19], "Sn69": [7.51, 10.16, 7.87], "Sn70": [2.51, 0.41, 9.1], "Sn71": [6.2, 2.79, 5.97], "Sn72": [8.1, 1.92, 0.8], "Sn73": [10.1, 9.98, 1.9], "Sn74": [10.3, 4.42, 2.87], "Sn75": [1.59, 5.22, 5.44], "Sn76": [5.09, 10.94, 0.46], "Sn77": [5.5, 1.13, 3.38], "Sn78": [1.82, 8.97, 6.3], "Sn79": [7.45, 8.41, 10.55], "Sn80": [4.7, 6.2, 0.04], "Sn81": [5.17, 8.38, 2.98], "Sn82": [8.53, 7.08, 2.59], "Sn83": [4.56, 5.96, 5.49], "Zn84": [5.11, 9.93, 5.66], "Zn85": [2.45, 8.61, 0.64], "Zn86": [6.69, 4.13, 3.25], "Zn87": [0.41, 2.14, 5.58], "Zn88": [4.82, 8.05, 8.12], "Zn89": [9.0, 1.83, 4.1], "Zn90": [2.35, 6.45, 8.49], "Zn91": [0.93, 7.38, 3.45], "Zn92": [10.67, 10.22, 9.44], "Zn93": [3.22, 3.55, 7.62], "Zn94": [0.45, 1.55, 1.29], "Zn95": [11.11, 7.16, 0.51], "Zn96": [2.97, 1.35, 5.91], "Zn97": [5.0, 3.22, 0.96], "Zn98": [6.78, 5.19, 7.82], "Zn99": [5.9, 2.32, 8.89], "Zn100": [7.08, 7.7, 5.61], "Zn101": [2.95, 5.79, 2.3], "Zn102": [2.87, 3.06, 3.32], "Zn103": [9.0, 4.88, 5.54], "Zn104": [2.08, 3.57, 0.09], "Cl105": [1.4, 10.39, 7.95]}}, "gap_in_hse06_ev": 2.4, "gap_in_r2scan_ev": 1.2, "levels": [{"charges": "+1/0", "above_valence_edge_in_hse06_ev": null, "below_conduction_edge_in_hse06_ev": null, "notes_on_hse06": ["Here there is no value, as a carrier is spread over the cell at charge 0."]}, {"charges": "0/−1", "above_valence_edge_in_hse06_ev": null, "below_conduction_edge_in_hse06_ev": null, "notes_on_hse06": ["Here there is no value, as a carrier is spread over the cell at charge 0 and −1."]}], "states_in_hse06": [{"charge": "+1", "unpaired_electrons": 0, "lowest_of_the_charges_tried_at_fermi_levels": "throughout the gap", "formation_energy_in_hse06_ev": -1.08, "formation_energy_in_r2scan_ev": -0.2, "correction_included_in_hse06_ev": 0.21, "bonds_of_the_added_Cl": "Zn at 2.41, Sn at 2.48, Sn at 2.80 Å", "unpaired_electrons_tried_in_either_method": [0], "starts": {"HSE06": 1, "r²SCAN": 6}, "largest_force_ev_per_angstrom": 0.013, "relaxed_positions_of_atoms_that_moved_over_0.15_angstrom": {"O2": [8.72, 8.54, 8.89], "O3": [3.49, 7.11, 9.92], "O4": [1.89, 7.15, 4.97], "O24": [1.76, 1.88, 10.4], "Sn70": [2.95, 0.77, 9.38], "Sn78": [1.93, 8.8, 6.03], "Zn91": [0.86, 7.26, 3.31], "Zn92": [10.36, 10.06, 9.62], "Zn104": [1.97, 3.81, 0.16], "Cl105": [1.35, 10.71, 7.99]}}, {"charge": "0", "unpaired_electrons": 1, "carriers": "some spread over the cell", "bonds_of_the_added_Cl": "Zn at 2.42, Sn at 2.49, Sn at 2.79 Å", "atoms_with_most_spin": [{"atom": "Sn72", "spin": 0.03, "from_the_added_atom_angstrom": 5.0, "bonds": "O at 1.98, O at 2.04, O at 2.05, O at 2.05, O at 2.10 Å"}], "unpaired_electrons_tried_in_either_method": [1], "starts": {"HSE06": 3, "r²SCAN": 11}, "largest_force_ev_per_angstrom": 0.009, "relaxed_positions_of_atoms_that_moved_over_0.15_angstrom": {"O2": [8.74, 8.55, 8.9], "O3": [3.5, 7.11, 9.92], "O4": [1.88, 7.16, 4.97], "O24": [1.75, 1.88, 10.39], "Sn70": [2.95, 0.77, 9.38], "Sn78": [1.92, 8.81, 6.03], "Zn91": [0.86, 7.26, 3.31], "Zn92": [10.34, 10.04, 9.61], "Zn99": [5.95, 2.47, 8.91], "Zn104": [1.97, 3.81, 0.16], "Cl105": [1.34, 10.71, 7.99]}}, {"charge": "−1", "unpaired_electrons": 0, "carriers": "some spread over the cell", "bonds_of_the_added_Cl": "Zn at 2.43, Sn at 2.50, Sn at 2.79 Å", "other_minima": [{"uncorrected_energy_over_this_in_hse06_ev": 0.84, "unpaired_electrons": 2}], "unpaired_electrons_tried_in_either_method": [0, 2], "starts": {"HSE06": 2, "r²SCAN": 19}, "largest_force_ev_per_angstrom": 0.05, "relaxed_positions_of_atoms_that_moved_over_0.15_angstrom": {"O2": [8.74, 8.56, 8.9], "O3": [3.5, 7.11, 9.92], "O4": [1.88, 7.16, 4.97], "O24": [1.74, 1.89, 10.38], "Sn70": [2.94, 0.77, 9.38], "Sn78": [1.92, 8.81, 6.03], "Zn91": [0.85, 7.26, 3.31], "Zn92": [10.33, 10.02, 9.6], "Zn99": [5.94, 2.48, 8.91], "Zn104": [1.96, 3.8, 0.16], "Cl105": [1.33, 10.71, 7.98]}}]}